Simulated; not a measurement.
{"formula": "LaRhPdAs2", "space_group": "P4/nmm", "property": "magnetic ground state among collinear orders", "method": {"name": "r²SCAN", "program": "dft", "known_error": "On metals with no moment on V to Ni or in an f shell in our tests, it told rightly whether a magnet has a net moment or is an antiferromagnet in 4 of 7, gave moments to 7 of 18 that have no magnetic order, and made weak magnets' moments several times too large. Its competing phases and elements may have used any of our builds. Put on one zero, their energies agreed within 0.13 meV per atom in nine of ten, but about one magnetic run in fifty ended in another state."}, "structure": {"origin_choice": 2, "cell": {"a": 4.401, "c": 9.869}, "sites": [["La", "2c", 0.25, 0.25, 0.2525], ["Rh", "2c", 0.25, 0.25, 0.6113], ["Pd", "2a", 0.75, 0.25, 0], ["As", "2b", 0.75, 0.25, 0.5], ["As", "2c", 0.25, 0.25, 0.8594]], "relaxed_in": "r²SCAN", "starting_structure": "a calculated one from the Open Quantum Materials Database"}, "values": {"magnetic_order": "none", "kind_of_order_is_decided_in_this_method": true, "net_moment_μB_per_formula_unit": 0.0}, "ground_state": {"method": "r²SCAN", "program": "dft", "energy_above_hull_meV_per_atom": 0}, "notes_on_the_results": {"notes": ["No lower state came from starting with parallel or opposed spins."]}}